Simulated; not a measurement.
{"formula": "LaGeTeO6", "space_group": "P312", "property": "band gap", "method": {"name": "HSE06, without phonons or spin–orbit coupling", "program": "dft", "known_error": "We have no test on such magnets, and in our tests on 44 magnetic insulators of 3d metals HSE06 missed the measured gap by 0.7 eV on average."}, "notes": ["The least direct gap is taken within one spin.", "HSE06's band edges were sought on its k-mesh, at points where the ground state's bands lie at or near their edges, and where its own levels pointed to a narrower gap. So a place that symmetry doesn't fix is usually taken from those bands, and is only rough.", "HSE06 with spin–orbit coupling isn't set up here for magnets.", "Spin–orbit coupling, which is left out, may change this gap.", "Coordinates of k are in the reciprocal axes of the conventional cell.", "The remaining notes are on the crystal's structure and ground state.", "Without a U, r²SCAN can turn an insulating oxide or halide with moments into a metal.", "r²SCAN can give a metal moments that are too large, or that the real one lacks, and can choose the wrong order."], "caution": "The crystal's structure or ground state is in some doubt; see the notes after the results.", "values": {"band_gap_eV": 0.47, "gap_type": "between opposite spins", "valence_top_at": "near k = (0.33, 0.33, 0.38)", "conduction_bottom_at": "Γ", "least_direct_gap_eV": 3.66, "least_direct_gap_at": "near k = (0.66, −0.33, 0.17)", "band_gap_with_spin_orbit_eV": null, "sizes_of_the_largest_moments_within_atomic_spheres_μB": {"Te": 0.14, "O": 0.12}}, "structure": {"cell": {"a": 5.225, "c": 5.225}, "sites": [["La", "1a", 0, 0, 0], ["Ge", "1d", "1/3", "2/3", 0.5], ["Te", "1f", "2/3", "1/3", 0.5], ["O", "6l", 0.0212, 0.3822, 0.7095]], "relaxed_in": "r²SCAN", "starting_structure": "a calculated one from the Alexandria database"}, "ground_state": {"method": "r²SCAN", "program": "dft", "energy_above_hull_meV_per_atom": 137, "band_gap_eV": 0.0, "band_gap_with_spin_orbit_eV": 0.0, "magnetic_order": "ferromagnetic", "kind_of_order_is_decided_in_this_method": false}, "notes_on_the_results": {"notes": ["The valence top is in the majority spin, and the conduction bottom in the other.", "The remaining notes are on the crystal's structure and ground state.", "The magnetic order is undecided, since a rougher run with opposed spins, which are slight within the atomic spheres, ended near or below parallel spins and wasn't followed up.", "By the formula's charges, its Te has a partly filled s shell, so in the real crystal those ions may split into two valences, and have no moments. In our tests the lowest forms of BaBiO₃, SrBiO₃ and BiO₂ had two Bi sites and no moments."]}, "run_times": {"this_property": ["HSE06 single point with band energies, 2 runs (9 atoms, 5×5×5 k-mesh, spin-polarised): 37 s (bands at 1 k-point) and 55 s (bands at 5 k-points) on 16 vCPUs (AMD EPYC)."]}}